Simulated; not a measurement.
{"fragment": "CuOCp", "formula": "CuC5H5O", "abbreviations": {"Cp": "cyclopentadienyl, C5H5"}, "face": "Cu(111)", "about": "Part of a network of reactions for the thermal atomic layer deposition of Cu on itself. The slab was cut from the crystal at rev-vdW-DF2's lattice (a = 3.608 Å), and is 6.2 Å thick, with its lowest 50% of atoms held. In rev-vdW-DF2's tests of this slab with Cl, CO and an adatom, a finer k-mesh than the energies' moved an energy of adsorption by up to 0.02 eV (1.4%), a wider cell (where the site was the same) by 0.03 eV (2.2%), and more held layers by 0.04 eV (3.0%), where the percentages are of those energies' mean size.", "method": "Plane-wave PAW DFT. rev-vdW-DF2 made the structures and vibrations, from starts that learned potentials proposed, and r²SCAN+rVV10, optB88-vdW and RPBE are single points on those structures. optB88-vdW is close kin to rev-vdW-DF2, so their agreement shows little, and RPBE has no dispersion, so it binds large fragments too weakly. A star marks what is adsorbed. Each fragment is alone in its cell on a clean face, where a film that grows is crowded and rough. Energies are electronic, with no zero-point energy unless they say so. The slab is Cu64, with its lowest 32 atoms held, in a cell of 0.90 nm² by 22.5 Å, with a dipole correction. Its k-mesh is 2×2 shifted for structures and 4×4 shifted for energies, which are extrapolated from a Gaussian smearing of 0.2 eV. Each energy had a search for lower electronic states. rev-vdW-DF2's also tested for a magnet, and the other methods have spin only where it found one. Free molecules and solids were relaxed in rev-vdW-DF2 too, in cells and meshes of their own, and each method has one cutoff for them and the slab. Atoms count as bonded within 1.22 times the sum of their covalent radii plus 0.1 Å, and hollows of different stacking aren't told apart. Wavenumbers are with the slab held still, so by the reduced mass the stretch of a bond to one of its atoms is too low, by up to about half where that atom is much the lighter.", "search": "The learned potential PET-MAD relaxed 112 starts, which were made by docking it at random sites. It then tried 96 changes to the lowest. Another learned potential relaxed 144 more starts. DFT relaxed 5 of the proposed structures.", "known_errors": ["Against 9 binding energies of H, O and small molecules on Ru, Rh and Ir, derived from measurements, the mean absolute error was 0.33 eV (29% of the mean size) in rev-vdW-DF2, 0.49 (43%) in r²SCAN+rVV10, 0.33 (29%) in optB88-vdW and 0.29 (25%) in RPBE. In rev-vdW-DF2, all of them were too strong. RPBE's error is mostly that of NH₃ and two alkanes, which it binds too weakly or not at all. In rev-vdW-DF2, 7 differences between them of over 0.2 eV (0.61 on average) were 25% off, and 100% had the right sign. So rev-vdW-DF2 missed our pass mark (0.2 eV and 25%, with differences under 50% off and 85% right in sign). Trends between faces are barely tested. No measured case had a halogen, a precursor or a large ligand, or was on Mo or a compound.", "In all 26 whole reactions that were checked against tabulated enthalpies (of metal halides, carbonyls and RuO₄), all four methods put the way from the gaseous precursor to the film too far uphill, by a mean 1.6 to 1.9 eV a molecule (47% to 57% of the mean size). Their spread doesn't show this error, and how it's shared among the steps is unknown.", "A random 75 early fragments were searched again, about three times as hard and from another seed. In rev-vdW-DF2 that found a state over 0.1 eV lower (3% of a mean formation energy) in 6 of them, by at most 0.8 eV. The larger ones among them had had about 50 to 65 starts on PET-MAD, where later ones have 112."], "first_starts_that_became_something_else_on_PET-MAD": {"Cu(cyclo[CHCHCHCHCHO])*": 1}, "formation_energy_eV": {"reaction": "Cu(solid) + 5 CH4(g) + H2O(g) → CuO(Cp)* + 8.5 H2(g)", "rev-vdW-DF2": 6.48, "r²SCAN+rVV10": 6.82, "optB88-vdW": 6.29, "RPBE": 8.42, "range": "2.13 eV, 30% of their mean size (0.53 eV without RPBE)", "signs": "agree"}, "in_rev-vdW-DF2": {"bonded": "Cu to 3 Cu; O to 3 Cu", "bonds_to_the_slab_Å": {"Cu1–Cu(s)": [2.44, 2.62, 2.64], "O12–Cu(s)": [1.99, 1.99, 1.99]}, "own_bonds_Å": {"C2–C4": 1.45, "C4–C6": 1.39, "Cu1–C8": 1.97, "C6–C8": 1.45, "C2–C10": 1.4, "C8–C10": 1.45, "Cu1–O12": 1.85}, "bader_charge_e": -0.84, "bader_charges_e": {"Cu1": 0.48, "C2": -0.12, "C4": -0.12, "C6": -0.05, "C8": -0.19, "C10": -0.05, "O12": -1.03}, "work_function_eV": {"clean": 5.02, "with_it": 4.32}, "d_band_centre_of_the_bonded_atoms_when_clean_eV": -2.44, "largest_move_of_a_slab_atom_Å": 0.12, "wavenumbers_cm-1": "41 50 56 98 106 140 153 164 271 318 355 523 574 598 651 687 728 805 817 845 847 957 973 1023 1041 1086 1218 1293 1345 1388 1422 2949 3071 3084 3125 3127", "poses_and_their_eV_above_it_on_the_structures_mesh": [["Cu to 3 Cu; O to 3 Cu", 0.0], ["Cu to 3 Cu; C to 1 Cu; O to 3 Cu", 0.03]], "structure_Å": "Cu1 0.00 0.00 2.04; C2 3.57 -1.23 2.43; H3 4.66 -1.15 2.34; C4 2.84 -2.48 2.44; H5 3.29 -3.48 2.36; C6 1.54 -2.22 2.89; H7 0.77 -2.97 3.08; C8 1.41 -0.80 3.15; H9 0.83 -0.45 4.02; C10 2.72 -0.22 2.87; H11 3.00 0.81 3.05; O12 -1.48 0.83 1.29; Cu(s) -0.20 1.67 0.02; Cu(s) 1.03 -0.62 -0.09; Cu(s) -1.56 -0.70 0.03; Cu(s) -2.85 1.62 0.09"}, "run_times": ["a search for a fragment's poses with the learned potential PET-MAD (76 atoms): 1,053 s on 16 vCPUs (Intel Xeon).", "relaxations with a learned potential, and not DFT (76 atoms): 24 s on one shared H100.", "rev-vdW-DF2 relaxation of a slab, 6 runs (64 to 76 atoms): 33 to 549 s each on 16 vCPUs (AMD EPYC, Intel Xeon).", "rev-vdW-DF2 single point on a slab, with a search for lower electronic states, 4 runs (64 to 76 atoms): 61 to 909 s each on 16 vCPUs (AMD EPYC, Intel Xeon).", "r²SCAN+rVV10 single point on a slab, with a search for lower electronic states, 2 runs (64 to 76 atoms): 156 to 241 s each on 16 vCPUs (AMD EPYC).", "optB88-vdW single point on a slab, with a search for lower electronic states, 2 runs (64 to 76 atoms): 51 to 79 s each on 16 vCPUs (AMD EPYC).", "RPBE single point on a slab, with a search for lower electronic states, 2 runs (64 to 76 atoms): 42 to 110 s each on 16 vCPUs (AMD EPYC, Intel Xeon).", "rev-vdW-DF2 force constants of an adsorbate by finite differences in the DFT code, 2 runs (76 atoms): 764 to 1,668 s each on 16 vCPUs (AMD EPYC, Intel Xeon)."]}